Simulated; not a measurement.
{"formula": "Rb2UO2F4", "space_group": "C2/m", "property": "band gap", "method": {"name": "HSE06, without phonons or spin–orbit coupling, but for the values that name the coupling", "program": "dft", "known_error": ""}, "notes": ["HSE06's band edges were sought on its k-mesh, at points where the ground state's bands lie at or near their edges, and where its own levels pointed to a narrower gap. So a place that symmetry doesn't fix is usually taken from those bands, and is only rough.", "The change that spin–orbit coupling makes to the gap is from HSE06 made self-consistent with it.", "Coordinates of k are in the reciprocal axes of the conventional cell."], "values": {"band_gap_eV": 5.01, "gap_type": "indirect", "valence_top_at": "zone-boundary point k = (1, 0, 0)", "conduction_bottom_at": "zone-boundary point k = (0, 0, 0.5)", "least_direct_gap_eV": 5.06, "least_direct_gap_at": "near k = (0.85, 0, 0.32)", "band_gap_with_spin_orbit_eV": 4.67, "least_direct_gap_with_spin_orbit_eV": 4.72}, "structure": {"cell": {"a": 10.637, "b": 6.446, "c": 4.757, "beta": 92.04}, "sites": [["Rb", "4i", 0.3376, 0, 0.6952], ["U", "2a", 0, 0, 0], ["O", "4i", 0.1344, 0, 0.2457], ["F", "8j", 0.0919, 0.255, 0.7786]], "relaxed_in": "r²SCAN", "starting_structure": "a calculated one, made by putting other elements into a structure from the Materials Project or the Crystallography Open Database and relaxing it with the learned potential PET-OMat"}, "ground_state": {"method": "r²SCAN", "program": "dft", "energy_above_hull_meV_per_atom": 0, "band_gap_eV": 2.9, "band_gap_with_spin_orbit_eV": 2.61, "magnetic_order": "none"}, "notes_on_the_results": {"notes": ["A uranyl group also absorbs light from about 2.5 eV (Skrodzki et al., 2018, Sci. Rep. 8, 11629), by an excitation within the group, which a band gap leaves out."]}, "run_times": {"this_property": ["HSE06 single point with band energies, 2 runs (9 atoms): 29 s (36 k-points, bands at 2 k-points) and 55 s (50 k-points, bands at 6 k-points) on 16 vCPUs (AMD EPYC).", "HSE06+SOC single point with band energies (9 atoms, 36 k-points, bands at 2 k-points): 2.7 min on 16 vCPUs (Intel Xeon).", "Together these used 65 vCPU-minutes."]}}